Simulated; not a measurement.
{"formula": "Ca2AgOsO6", "space_group": "R3", "property": "magnetic ground state among collinear orders", "method": {"name": "r²SCAN", "program": "dft", "known_error": "On oxides and halides that come out as metals without a U in our tests, it told rightly whether a magnet has a net moment or is an antiferromagnet in 25 of 44, and gave moments to 32 of 38 that have no magnetic order. Its competing phases and elements may have used any of our builds. Put on one zero, their energies agreed within 0.13 meV per atom in nine of ten, but about one magnetic run in fifty ended in another state."}, "notes": ["The moments are spins alone, and a site's is that within a sphere whose radius is about 0.4 of its atom's shortest bond. That holds only a third to three quarters of a 4d or 5d ion's spin.", "A label such as O1 counts that element's sites, in the structure's order.", "The values with spin–orbit coupling rest on a further run, with no atom moved and the spins started along c. All the others leave it out.", "The polarisation is averaged over about 0.1 eV.", "Without a U, r²SCAN can turn an insulating oxide or halide with moments into a metal.", "The magnetic orders were compared without spin–orbit coupling, which is strong on Os, and can change which is lowest.", "r²SCAN can give a metal moments that are too large, or that the real one lacks, and can choose the wrong order."], "caution": "Some of these results are doubtful; see the notes after them.", "structure": {"cell": {"a": 5.663, "c": 14.472}, "sites": [["Ag", "3a", 0, 0, 0], ["Ca", "3a", 0, 0, 0.2287], ["Ca", "3a", 0, 0, 0.7385], ["Os", "3a", 0, 0, 0.527], ["O", "9b", 0.0713, 0.3676, 0.1275], ["O", "9b", 0.0655, 0.6581, 0.2781]], "relaxed_in": "r²SCAN", "starting_structure": "a calculated one from the Alexandria database"}, "values": {"magnetic_order": "ferromagnetic", "kind_of_order_is_decided_in_this_method": true, "net_moment_μB_per_formula_unit": 1.0, "magnetisation_T": 0.087, "site_moments_μB": {"Ag": -0.05, "Os": 0.48, "O1": 0.06}, "spin_polarisation_at_fermi_level_percent": 100, "whole_band_gap_of_the_insulating_spin_eV": 1.32, "with_spin_orbit": {"sizes_of_spin_moments_μB": {"Os": 0.43}, "net_spin_moment_μB_per_formula_unit": 0.92}, "without_it_on_the_same_k_points": {"sizes_of_spin_moments_μB": {"Os": 0.48}, "net_spin_moment_μB_per_formula_unit": 1.0}, "list_of_orders": [{"order": "parallel spins", "energy_meV_per_magnetic_atom": 0}, {"order": "spins opposed in none of the Os–Os pairs at 5.66 Å and all at 5.83 Å", "energy_meV_per_magnetic_atom": 13.7}, {"order": "spins opposed in 1/3 of the Os–Os pairs at 5.66 Å and 1/6 at 5.83 Å", "energy_meV_per_magnetic_atom": 25}, {"order": "spins opposed in 2/3 of the Os–Os pairs at 5.66 Å and 1/3 at 5.83 Å", "energy_meV_per_magnetic_atom": 44}]}, "ground_state": {"method": "r²SCAN", "program": "dft", "energy_above_hull_meV_per_atom": 14}, "notes_on_the_results": {"notes": ["By their coarse meshes of k-points, the list's energies can be several meV off.", "The crystal's relaxation moved far from the starting structure.", "This is the lowest state found from 14 collinear starts. The list's distances and energies, per Os, are from rougher runs with fewer k-points, on the structure relaxed from parallel spins. The list leaves out further states, from +44 up.", "The Os ions lie on a symmetry axis and, by a rough count from the net moment, may have their d level partly filled. Uniform strains that split it led to no clearly lower state, but no run started from a Jahn–Teller distortion that alternates from ion to ion. So r²SCAN could have missed a gap that needs such a distortion, or an order of the orbitals or charges.", "It is a half-metal, with its gap in the minority spin."]}}